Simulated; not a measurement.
{"formula": "MgZnS2", "space_group": "Pmc2_1", "property": "large polarons", "method": {"name": "r²SCAN, by Fröhlich's model and Feynman's solution of it, from the band masses, the Born charges and the vibrations at Γ", "program": "dft", "known_error": "In our tests on six simple semiconductors and halides, the electrons' coupling lay within 20% of the value that follows from measurements in five (listed by Devreese, arXiv:cond-mat/0004497) and was half of it in CuCl (whose measured phonon we took from memory), and holes, edges of d or f bands and compounds of Pb, Bi or Po weren't tested."}, "notes": ["Masses are in electron masses, at the polar phonons' energy from each band edge, and α is the Fröhlich coupling. The model leaves out short-range forces, which can trap a carrier whatever its α.", "The remaining notes are on the crystal's structure and ground state.", "The gap in r²SCAN is typically 20 to 30% too narrow, by our tests."], "values": {"electron_frohlich_coupling": 0.739, "electron_polaron_binding_meV": 35, "electron_polaron_mass_m_e": 0.28, "hole_frohlich_coupling": 1.7, "hole_polaron_binding_meV": 81, "hole_polaron_mass_m_e": 2.3, "mean_longitudinal_polar_phonon_meV": 47}, "structure": {"cell": {"a": 3.906, "b": 6.795, "c": 6.368}, "sites": [["Mg", "2a", 0, 0.1708, 0], ["Zn", "2b", 0.5, 0.336, 0.5], ["S", "2a", 0, 0.1737, 0.3853], ["S", "2b", 0.5, 0.3434, 0.8679]], "relaxed_in": "r²SCAN", "starting_structure": "a calculated one from the Alexandria database"}, "ground_state": {"method": "r²SCAN", "program": "dft", "energy_above_hull_meV_per_atom": 26, "magnetic_order": "none"}, "notes_on_the_results": {"notes": ["ε∞ is 4.50 and ε₀ is 7.40, and 1/ε∞ − 1/ε₀, as a mean over directions, is 0.0872. The longitudinal polar modes that screen most lie between 38 and 51 meV.", "Electrons, at Γ: the conductivity mass is 0.24, and α uses ⟨√m⟩² = 0.25. Summed over the polar modes, α is 0.74, and with a mean phonon of 47 meV the length √(ħ/2mω) is 18.2 Å. The polaron is bound by 34.9 meV, and its mass is 0.28.", "Holes, at Γ: the conductivity mass is 1.7, and α uses ⟨√m⟩² = 1.3, over 3 bands. Summed over the polar modes, α is 1.70, and with a mean phonon of 47 meV the length √(ħ/2mω) is 7.9 Å. The polaron is bound by 81.3 meV, and its mass is 2.3. The bands' mixing, which is left out, would make the polaron heavier. By direction and band, the masses run from about 0.23 to 3.0 or more, so one mass stands for them only roughly."]}, "run_times": {"this_property": ["r²SCAN DFPT Γ-point phonons, permittivity and Born charges with their ground state (8 atoms, 54 k-points, further k-points of its own for the field's response): 44 s on 16 vCPUs (Intel Xeon).", "r²SCAN single point with band energies (8 atoms, 54 k-points, bands at 56 k-points): 9 s on 4 vCPUs (AMD EPYC).", "Together these used 12 vCPU-minutes."]}}